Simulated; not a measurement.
{"step": "SiCl2CH3* → SiClCH3* + Cl*", "face": "δ-Ni₂Si(100)", "about": "Part of a network of reactions for the thermal atomic layer deposition of Ni2Si on itself. The slab was cut from the crystal at rev-vdW-DF2's lattice (a = 5.016, b = 3.715, c = 7.040 Å), and is 6.9 Å thick, with its lowest 44% of atoms held and Ni outermost. In rev-vdW-DF2 it had the lowest surface energy, by only 1 to 3%, of 57 endings of 9 low-index faces that aren't polar, each in its smallest cell, at chemical potentials midway between those of the film's equilibria with its two neighbouring solids. In rev-vdW-DF2's tests of this slab with Cl, CO and an adatom, a finer k-mesh than the energies' moved an energy of adsorption by up to 0.007 eV (0.5%), a wider cell (where the site was the same) by 0.009 eV (0.7%), and more held layers by 0.07 eV (5.0%), where the percentages are of those energies' mean size. The film is taken to be this form of the crystal, though it may grow in another, or be amorphous.", "method": "Plane-wave PAW DFT in our DFT code. rev-vdW-DF2 made the structures and vibrations, from starts that learned potentials proposed, and r²SCAN+rVV10, optB88-vdW and RPBE are single points on those structures. optB88-vdW is close kin to rev-vdW-DF2, so their agreement shows little, and RPBE has no dispersion, so it binds large fragments too weakly. A star marks what is adsorbed. Each fragment is alone in its cell on a clean face, where a film that grows is crowded and rough. Energies are electronic, with no zero-point energy unless they say so. The slab is Ni48Si24, with its lowest 32 atoms held, in a cell of 1.05 nm² by 25 Å, with a dipole correction. Its k-mesh is 2×2 shifted for structures and 3×3 for energies, which are extrapolated from a Gaussian smearing of 0.2 eV. Each energy had a search for lower electronic states. rev-vdW-DF2's also tested for a magnet, and the other methods have spin only where it found one. Wavenumbers are with the slab held still, so by the reduced mass the stretch of a bond to one of its atoms is too low, by up to about half where that atom is much the lighter. Reactants and products are each at their lowest found, and apart, from runs that aren't among those timed here. Atoms count as bonded within 1.22 times the sum of their covalent radii plus 0.1 Å, and hollows of different stacking aren't told apart.", "search": "The learned potential PET-MAD began 18 scans and 40 guesses with the bonds half made, and refined the lowest, which it also tried at 24 other places. Another learned potential climbed from 32 copies of the lowest tops. DFT tried 3 of the lowest paths, and a lower one may exist. Moves between sites and conformers are taken to be faster than the step. One calculator jumped between all these structures, which is the likely cause of any warning on its trajectory's energy.", "known_errors": ["Against 15 barriers of small molecules on Ru, Rh, Ir and NiAl, derived from measurements (three are those of functionals that match molecular beams, one of them RPBE), the mean absolute error was 0.41 eV (46% of the mean size) in rev-vdW-DF2, 0.50 (55%) in r²SCAN+rVV10, 0.35 (39%) in optB88-vdW and 0.16 (18%) in RPBE. On average rev-vdW-DF2 put the 7 from the gas 0.56 eV (77%) too low, the 5 splittings on the surface 0.29 eV (31%) too low and the 3 recombinations 0.28 eV (22%) too high. In rev-vdW-DF2, 29 differences between them of over 0.2 eV (0.87 on average) were 58% off, and 86% had the right sign. So rev-vdW-DF2 missed our pass mark (0.2 eV and 25%, with differences under 50% off and 85% right in sign). RPBE met it. Trends between faces are barely tested. No measured case had a halogen, a precursor or a large ligand, or was on Mo or a silicide.", "A random 162 steps were searched again on PET-MAD alone, about three times as hard and from another seed. In rev-vdW-DF2 its top was over 0.1 eV lower (about 14% of a typical barrier) in 24, and that much higher in 11. Only 10 of the lower ones were converged saddles that lead to the products, and those were at most 0.5 eV lower.", "As a test of the program alone, VASP made r²SCAN+rVV10 single points on the same structures for 1099 steps of smaller fragments without spin. Its barriers differed from our DFT code's by a mean 0.004 eV (0.6% of their mean size), and by at most 0.03."], "outcome": "The top is a saddle that was converged on DFT's forces, with a negative curvature along its mode. DFT relaxations from its two sides gave the structures before and after it. Those could stop at 0.05 eV/Å, so either may be a shelf and no true minimum.", "top_above_the_reactants_eV": {"rev-vdW-DF2": 0.23, "r²SCAN+rVV10": 0.24, "optB88-vdW": 0.25, "RPBE": 0.24, "range": "0.02 eV, 8% of their mean size (0.02 eV without RPBE)"}, "reaction_energy_eV": {"rev-vdW-DF2": -0.08, "r²SCAN+rVV10": -0.08, "optB88-vdW": -0.07, "RPBE": -0.06, "range": "0.02 eV, of values near zero (0.01 eV without RPBE)", "signs": "agree"}, "rates": {"about": "By transition-state theory, at kT/h over the highest in free energy of the top and the two sides, with no tunnelling, diffusion or count of equivalent paths. Where two fragments meet, a constant is per site, and is to be multiplied by both coverages. The adsorbate's atoms vibrate harmonically on a rigid slab, with imaginary modes and those under 50 cm⁻¹ raised to that, which understates the entropy of what is loosely bound.", "°C": [200, 300, 400], "forward": {"rev-vdW-DF2_zero_point_change_to_the_top_eV": -0.01, "rev-vdW-DF2_prefactor_over_the_top_at_300_°C_per_s": "2.5e+12", "log10_rate_constant_per_s": {"rev-vdW-DF2": [10.0, 10.5, 10.8], "r²SCAN+rVV10": [10.0, 10.4, 10.7], "optB88-vdW": [9.9, 10.3, 10.6], "RPBE": [9.9, 10.4, 10.7], "range": [0.1, 0.2, 0.2], "range_without_RPBE": [0.1, 0.2, 0.2]}}, "backward": {"rev-vdW-DF2_zero_point_change_to_the_top_eV": 0.0, "rev-vdW-DF2_prefactor_over_the_top_at_300_°C_per_s": "3.6e+12", "log10_rate_constant_per_s": {"rev-vdW-DF2": [9.2, 9.8, 10.2], "r²SCAN+rVV10": [9.2, 9.8, 10.2], "optB88-vdW": [9.2, 9.8, 10.2], "RPBE": [9.4, 9.9, 10.3], "range": [0.2, 0.1, 0.1], "range_without_RPBE": [0.0, 0.0, 0.0]}}}, "in_rev-vdW-DF2": {"apart": {"SiCl2CH3*": "Si to 3 Ni; Cl to 1 Ni (×2)", "SiClCH3*": "Si to 3 Ni; Cl to 1 Ni", "Cl*": "Cl to 2 Ni"}, "along_the_path": {"before": {"eV_against_the_top_on_the_structures_mesh": -0.2, "parting_Si5–Cl7_Å": 2.25, "bonded": "Si to 3 Ni; Cl to 1 Ni (×2)"}, "top": {"eV_against_the_top_on_the_structures_mesh": 0.0, "parting_Si5–Cl7_Å": 2.99, "bonded": "Si to 3 Ni and 1 Si; Cl to 1 Ni (×2)"}, "after": {"eV_against_the_top_on_the_structures_mesh": -0.24, "parting_Si5–Cl7_Å": 3.42, "bonded": "Si to 3 Ni and 2 Si; Cl to 1 Ni; Cl to 2 Ni"}}, "at_the_top": {"bonds_to_the_slab_Å": {"Si5–Ni(s)": [2.24, 2.3, 2.48], "Si5–Si(s)": [2.91], "Cl6–Ni(s)": [2.3], "Cl7–Ni(s)": [2.19]}, "own_bonds_Å": {"C1–H2": 1.1, "C1–H3": 1.1, "C1–H4": 1.1, "C1–Si5": 1.87, "Si5–Cl6": 2.22}, "bader_charge_e": -0.15, "bader_charges_e": {"C1": -0.73, "H2": 0.05, "H3": 0.04, "H4": 0.03, "Si5": 1.58, "Cl6": -0.62, "Cl7": -0.51}, "work_function_eV": {"clean": 4.95, "with_it": 5.08}, "d_band_centre_of_the_bonded_atoms_when_clean_eV": -1.52, "largest_move_of_a_slab_atom_Å": 0.41, "wavenumbers_cm-1": "67i 47 65 111 123 148 168 192 230 258 275 369 691 748 781 1221 1385 1392 2941 3022 3035", "structure_Å": "C1 0.00 0.00 2.40; H2 -0.29 0.70 3.19; H3 0.57 -0.83 2.84; H4 -0.91 -0.39 1.91; Si5 1.04 0.94 1.15; Cl6 2.96 1.05 2.26; Cl7 0.74 3.77 2.06; Ni(s) 0.97 0.91 -1.33; Si(s) 1.51 -1.29 -0.66; Ni(s) 2.99 0.38 0.06; Ni(s) 0.39 2.81 0.12"}}, "run_times": ["a search for a fragment's poses with the learned potential PET-MAD (79 atoms): 407 s on 16 vCPUs (AMD EPYC).", "a search for a step's saddles with the learned potential PET-MAD (79 atoms): 404 s on 16 vCPUs (AMD EPYC).", "rev-vdW-DF2 search for a saddle and its ends in our DFT code, with the learned potential PET-MAD choosing the steps, 2 runs (79 atoms): 379 to 469 s each on 16 vCPUs (AMD EPYC).", "rev-vdW-DF2 relaxation of a slab in our DFT code (72 atoms): 23 s on 16 vCPUs (AMD EPYC).", "rev-vdW-DF2 single point on a slab in our DFT code, with a search for lower electronic states, 3 runs (72 to 79 atoms): 17 to 319 s each on 16 vCPUs (AMD EPYC).", "r²SCAN+rVV10 single point on a slab in our DFT code, with a search for lower electronic states, 2 runs (72 to 79 atoms): 100 to 141 s each on 16 vCPUs (AMD EPYC).", "optB88-vdW single point on a slab in our DFT code, with a search for lower electronic states, 2 runs (72 to 79 atoms): 37 to 50 s each on 16 vCPUs (AMD EPYC).", "RPBE single point on a slab in our DFT code, with a search for lower electronic states, 2 runs (72 to 79 atoms): 30 to 43 s each on 16 vCPUs (AMD EPYC).", "searches for saddles and their ends with a learned potential, and not DFT (79 atoms): 15 s on one shared H100.", "rev-vdW-DF2 force constants of an adsorbate by finite differences in our DFT code, 2 runs (79 atoms): 229 to 805 s each on 16 vCPUs (AMD EPYC, Intel Xeon)."]}